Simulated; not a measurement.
{"material": "amorphous Y₀.₆Ti₀.₄O₁.₇ on monolayer MoS₂", "family": "amorphous insulators on monolayer channels", "design": {"channel": "MoS2", "host": "Y", "guest": "Ti", "share": 0.4, "nitrogen": 0}, "what": "one periodic stack of amorphous Y₀.₆Ti₀.₄O₁.₇ and monolayer MoS₂, with two interfaces", "formula": "Mo12Ti16Y24H8O72S24", "method": "A stack is periodic, with one perfect trigonal prismatic sheet of 12 formula units between the two faces of a film of the insulator. The film was melted and quenched alone by the learned potential PET-MAD, with every mass set to 25 u, and four hydrogens on each face, which extra anions balance (two H₂O in an oxide). Restraints kept it within 21 Å, the anions apart, and each hydrogen on an anion near its face. That potential, with D3's dispersion, laid the sheet on the film and set the stack's height. Then r²SCAN+rVV10 relaxed its atoms for up to about eight steps at Γ, and r²SCAN at one other k-point lined up the sheet and the film's middle by the potentials at their atoms. The insulator's edges are medians over 6 cells of the glass alone, which PET-MAD quenched and r²SCAN relaxed. They are from PBE0 with 1/ε∞ of exact exchange, in one snapshot of PET-MAD's zero-point and 300 K vibrations. The sheet is cut from the 2H crystal, as r²SCAN+rVV10 relaxes that. Its edges are the free sheet's in HSE06, each moved as spin–orbit coupling moves r²SCAN's. The code is our DFT code, but for the crystal, the spin–orbit shifts and the glass's ε∞, which are VASP's.", "check_against_measurements": {"summary": "This method failed its check, against 20 barriers for holes by photoemission on MoS₂ and WS₂ of one or more layers. A change of insulator was 1.31 eV off (root mean square), where 0.5 was allowed and predicting no change gives 1.28. The values were 1.0 eV off, and the worst, one each of TiO₂ and ZnO, 2.5 eV. Three changes of channel on silica were 0.95 eV off, against 0.57. Six conduction edges by internal photoemission were from 0.4 eV too low to 1.4 eV too high. These figures are from before hydrogen was tethered to the anions in the melt. The channel's gap, which the barrier for electrons subtracts, is unchecked, as are the density, the permittivity and the bonds.", "properties": {}}, "caveats": ["The barriers rest on the dipoles of the film's faces, which the potential and the assumed amount of hydrogen set, and the standard errors leave that out. The potential feels no long-range field, and nothing keeps a film unpolarised. So a stack's barriers are for the film's middle, between faces whose own can differ by 2 eV. An insulator that is grown on a sheet may meet it quite differently, and its screening of the sheet's gap isn't included.", "A stack has a gap if r²SCAN gives it over 0.3 eV at its one k-point. The others are averaged in, and the mean is unsound if they are the majority.", "By our own rule, a cell is partly crystallised if its cations' strongest Bragg peak is over half a perfect crystal's. Glassy ones have 0.15 to 0.4 of it, and some lie between.", "The hybrid's gaps of these glasses can miss those of real films by about 2 eV either way. Silica's is 9.9 eV against a measured 8.9 (Afanas'ev and Stesmans, 2000).", "The quick quench leaves defects in some films, such as molecules of water, or silicon with under four anions."], "this_stack": {"electron_barrier_ev": 2.793, "hole_barrier_ev": 0.593, "r2scan_gap_at_one_k_point_ev": 1.536}, "mean_of_all_stacks": {"electron_barrier_ev": 2.565, "hole_barrier_ev": 0.818, "percent_with_a_gap": 100.0}, "partly_crystallised": false, "strongest_bragg_peak_of_the_cations": 0.321, "closest_pair_across_without_hydrogen": {"atoms": "S–O", "angstrom": 2.68}, "hydrogens_on_no_anion": 0, "oxygens_with_two_or_more_hydrogens": 0, "quench_ps": 13.8, "structure_from_learned_potential": {"lattice_angstrom": [[11.0, 0.0, 0.0], [-5.5, 9.526, 0.0], [0.0, 0.0, 23.569]], "sites_fractional": [["Mo", 0.1909, 0.6688, 0.0551], ["S", 0.8542, 0.3336, 0.991], ["S", 0.8571, 0.3337, 0.1222], ["Mo", 0.358, 0.0032, 0.0539], ["S", 0.023, 0.6663, 0.9897], ["S", 0.0252, 0.6696, 0.1219], ["Mo", 0.1925, 0.1704, 0.0521], ["S", 0.8586, 0.8336, 0.9875], ["S", 0.8576, 0.8358, 0.1199], ["Mo", 0.357, 0.5008, 0.0532], ["S", 0.0234, 0.1712, 0.987], ["S", 0.0258, 0.1674, 0.1188], ["Mo", 0.5238, 0.8342, 0.0535], ["S", 0.1907, 0.5029, 0.9891], ["S", 0.1919, 0.5024, 0.1205], ["Mo", 0.5239, 0.3369, 0.054], ["S", 0.1906, 0.0006, 0.9875], ["S", 0.1912, 0.0056, 0.1186], ["Mo", 0.6916, 0.6677, 0.0536], ["S", 0.3593, 0.3365, 0.9866], ["S", 0.3562, 0.3356, 0.1188], ["Mo", 0.8585, 0.0003, 0.053], ["S", 0.5245, 0.6682, 0.9873], ["S", 0.5233, 0.6663, 0.1174], ["Mo", 0.6898, 0.1679, 0.0562], ["S", 0.3566, 0.8353, 0.9885], ["S", 0.359, 0.837, 0.1202], ["Mo", 0.8564, 0.5009, 0.0563], ["S", 0.5263, 0.1702, 0.9891], ["S", 0.5222, 0.1711, 0.1203], ["Mo", 0.0239, 0.8346, 0.0545], ["S", 0.693, 0.5016, 0.9886], ["S", 0.6889, 0.5023, 0.1208], ["Mo", 0.0238, 0.336, 0.055], ["S", 0.6903, 0.0029, 0.9882], ["S", 0.6929, 0.9979, 0.1187], ["Y", 0.8148, 0.4512, 0.3712], ["O", 0.5958, 0.6828, 0.3669], ["O", 0.6965, 0.0879, 0.4382], ["O", 0.179, 0.5748, 0.3254], ["O", 0.142, 0.9048, 0.2442], ["O", 0.961, 0.8759, 0.7063], ["O", 0.7397, 0.6102, 0.7503], ["O", 0.4534, 0.123, 0.319], ["Y", 0.5248, 0.0107, 0.3696], ["O", 0.1713, 0.4026, 0.4393], ["Ti", 0.183, 0.3005, 0.3811], ["O", 0.9513, 0.4707, 0.4491], ["Y", 0.4951, 0.8054, 0.7673], ["O", 0.1696, 0.8206, 0.8792], ["O", 0.0802, 0.3219, 0.5474], ["Y", 0.1782, 0.6098, 0.4166], ["O", 0.1174, 0.4425, 0.6533], ["O", 0.9402, 0.4661, 0.5888], ["Y", 0.8421, 0.7844, 0.3724], ["Y", 0.0309, 0.842, 0.6195], ["Ti", 0.3043, 0.8061, 0.5255], ["O", 0.8589, 0.7638, 0.5462], ["Y", 0.1183, 0.7107, 0.2787], ["O", 0.5482, 0.4186, 0.6536], ["O", 0.3024, 0.6721, 0.5865], ["Ti", 0.5412, 0.7228, 0.4342], ["O", 0.3474, 0.6693, 0.4799], ["O", 0.2113, 0.8051, 0.4575], ["O", 0.5335, 0.8997, 0.5289], ["O", 0.9306, 0.9627, 0.3173], ["O", 0.954, 0.1619, 0.7539], ["Ti", 0.8827, 0.1368, 0.3282], ["O", 0.7253, 0.8901, 0.7543], ["O", 0.255, 0.6775, 0.7477], ["O", 0.2645, 0.2001, 0.401], ["Ti", 0.7722, 0.1001, 0.7222], ["O", 0.245, 0.9851, 0.6645], ["O", 0.5799, 0.7714, 0.2389], ["Y", 0.4113, 0.6655, 0.3113], ["O", 0.6351, 0.3161, 0.7464], ["O", 0.1628, 0.428, 0.811], ["O", 0.9127, 0.0708, 0.5274], ["O", 0.483, 0.5351, 0.4613], ["Ti", 0.1176, 0.5886, 0.617], ["O", 0.7275, 0.8317, 0.4546], ["O", 0.6671, 0.4542, 0.3016], ["O", 0.0023, 0.9042, 0.4379], ["O", 0.0823, 0.1035, 0.8375], ["O", 0.6872, 0.7422, 0.6502], ["Y", 0.5516, 0.8189, 0.6122], ["Ti", 0.2709, 0.8451, 0.7052], ["Y", 0.9861, 0.2513, 0.8433], ["O", 0.4822, 0.0976, 0.8653], ["Y", 0.4499, 0.3114, 0.3359], ["O", 0.7873, 0.6009, 0.4392], ["Ti", 0.3351, 0.9264, 0.8478], ["Y", 0.8997, 0.5817, 0.5221], ["O", 0.3099, 0.2042, 0.2478], ["O", 0.3006, 0.2808, 0.7219], ["Y", 0.3783, 0.0263, 0.24], ["O", 0.8305, 0.6146, 0.633], ["O", 0.2873, 0.9376, 0.7723], ["O", 0.0879, 0.2487, 0.3001], ["O", 0.6597, 0.4659, 0.5375], ["Y", 0.3154, 0.4895, 0.5306], ["Y", 0.0599, 0.0492, 0.2477], ["O", 0.7441, 0.0317, 0.6498], ["O", 0.6879, 0.9918, 0.3192], ["O", 0.0996, 0.9991, 0.5387], ["O", 0.4602, 0.078, 0.4453], ["O", 0.4375, 0.7834, 0.3882], ["O", 0.1119, 0.7264, 0.5593], ["Y", 0.523, 0.4327, 0.7588], ["O", 0.7403, 0.2147, 0.5363], ["O", 0.8314, 0.2802, 0.6939], ["O", 0.0067, 0.4444, 0.8935], ["O", 0.9789, 0.1616, 0.396], ["Ti", 0.5865, 0.0752, 0.4989], ["Ti", 0.6222, 0.2116, 0.8114], ["O", 0.8481, 0.2775, 0.338], ["Y", 0.8887, 0.2497, 0.6086], ["Ti", 0.6131, 0.4789, 0.464], ["O", 0.5926, 0.3533, 0.4101], ["O", 0.9618, 0.5797, 0.7858], ["O", 0.3486, 0.8363, 0.2839], ["Y", 0.099, 0.082, 0.7427], ["O", 0.6144, 0.0563, 0.7662], ["O", 0.4369, 0.8662, 0.6805], ["O", 0.36, 0.9862, 0.5422], ["Ti", 0.1057, 0.1647, 0.564], ["Y", 0.3511, 0.2101, 0.6402], ["O", 0.4669, 0.5984, 0.7464], ["O", 0.8688, 0.091, 0.2375], ["O", 0.5148, 0.6076, 0.5766], ["Y", 0.9201, 0.2503, 0.4684], ["Y", 0.2392, 0.0189, 0.465], ["O", 0.3349, 0.4332, 0.3371], ["Ti", 0.7722, 0.7739, 0.7187], ["Y", 0.2438, 0.469, 0.7278], ["Ti", 0.6487, 0.5673, 0.6076], ["O", 0.9563, 0.6653, 0.34], ["Y", 0.1493, 0.6191, 0.8356], ["Ti", 0.8982, 0.905, 0.4979], ["O", 0.0975, 0.1313, 0.6381], ["O", 0.3004, 0.2747, 0.5568], ["O", 0.3889, 0.7941, 0.8466], ["Ti", 0.6806, 0.9774, 0.2414], ["Y", 0.8339, 0.484, 0.7074], ["O", 0.0966, 0.6996, 0.6709], ["O", 0.5538, 0.3525, 0.841], ["O", 0.7886, 0.2585, 0.8376], ["O", 0.5866, 0.0555, 0.2184], ["H", 0.5629, 0.7264, 0.2021], ["H", 0.3326, 0.2741, 0.2187], ["H", 0.1153, 0.3383, 0.2828], ["H", 0.696, 0.4805, 0.263], ["H", 0.1115, 0.0606, 0.8659], ["H", 0.5015, 0.3167, 0.8754], ["H", 0.9144, 0.6272, 0.8001], ["H", 0.9106, 0.4202, 0.8857]]}, "structure_after_r2scan": {"lattice_angstrom": [[11.0, 0.0, 0.0], [-5.5, 9.526, 0.0], [0.0, 0.0, 23.569]], "sites_fractional": [["Mo", 0.2026, 0.6774, 0.0532], ["S", 0.8658, 0.3411, 0.9899], ["S", 0.8691, 0.3425, 0.1221], ["Mo", 0.37, 0.0115, 0.0523], ["S", 0.034, 0.6741, 0.9876], ["S", 0.0376, 0.6775, 0.121], ["Mo", 0.2034, 0.1775, 0.0517], ["S", 0.8709, 0.8437, 0.9865], ["S", 0.8707, 0.8442, 0.1198], ["Mo", 0.3683, 0.5099, 0.0523], ["S", 0.0347, 0.1789, 0.9864], ["S", 0.0378, 0.1757, 0.1192], ["Mo", 0.5358, 0.8434, 0.0526], ["S", 0.2007, 0.5096, 0.9871], ["S", 0.2038, 0.5114, 0.1198], ["Mo", 0.5361, 0.3446, 0.0528], ["S", 0.2023, 0.0092, 0.9858], ["S", 0.2037, 0.0123, 0.1183], ["Mo", 0.7044, 0.6773, 0.0528], ["S", 0.3702, 0.3442, 0.9855], ["S", 0.3683, 0.3439, 0.1183], ["Mo", 0.8697, 0.0095, 0.0529], ["S", 0.5367, 0.677, 0.986], ["S", 0.5353, 0.6748, 0.1171], ["Mo", 0.7014, 0.1759, 0.0559], ["S", 0.3693, 0.844, 0.9865], ["S", 0.37, 0.8449, 0.1189], ["Mo", 0.8691, 0.5091, 0.0553], ["S", 0.5392, 0.1789, 0.9874], ["S", 0.5332, 0.179, 0.1197], ["Mo", 0.0367, 0.843, 0.0533], ["S", 0.7054, 0.5105, 0.9871], ["S", 0.7012, 0.5106, 0.12], ["Mo", 0.035, 0.344, 0.0543], ["S", 0.7027, 0.0121, 0.9872], ["S", 0.7026, 0.006, 0.1192], ["Y", 0.8089, 0.4543, 0.3722], ["O", 0.5906, 0.6878, 0.3632], ["O", 0.7022, 0.0984, 0.4416], ["O", 0.1648, 0.5804, 0.3306], ["O", 0.1241, 0.8967, 0.2456], ["O", 0.9541, 0.8729, 0.6992], ["O", 0.7425, 0.6013, 0.7474], ["O", 0.4199, 0.0944, 0.3261], ["Y", 0.5183, 0.0169, 0.3818], ["O", 0.1731, 0.4151, 0.4383], ["Ti", 0.1811, 0.3095, 0.3802], ["O", 0.9498, 0.4774, 0.4507], ["Y", 0.4949, 0.7956, 0.7667], ["O", 0.1795, 0.815, 0.8867], ["O", 0.0817, 0.3294, 0.5456], ["Y", 0.1786, 0.6248, 0.4205], ["O", 0.1346, 0.4446, 0.6499], ["O", 0.9322, 0.4614, 0.6038], ["Y", 0.8332, 0.7844, 0.3744], ["Y", 0.0298, 0.8338, 0.6157], ["Ti", 0.302, 0.822, 0.5303], ["O", 0.8509, 0.7537, 0.5445], ["Y", 0.0952, 0.6964, 0.2758], ["O", 0.5354, 0.4086, 0.6511], ["O", 0.3069, 0.6828, 0.5858], ["Ti", 0.5324, 0.7184, 0.4313], ["O", 0.36, 0.6809, 0.4792], ["O", 0.2312, 0.8328, 0.4581], ["O", 0.5237, 0.9262, 0.5388], ["O", 0.9156, 0.9635, 0.3191], ["O", 0.962, 0.1487, 0.7536], ["Ti", 0.878, 0.144, 0.3292], ["O", 0.725, 0.8803, 0.7553], ["O", 0.2542, 0.6709, 0.7458], ["O", 0.2596, 0.2073, 0.4024], ["Ti", 0.7789, 0.0902, 0.7236], ["O", 0.2332, 0.986, 0.6731], ["O", 0.5783, 0.7791, 0.2405], ["Y", 0.3967, 0.6653, 0.3085], ["O", 0.6446, 0.3108, 0.7445], ["O", 0.1653, 0.4253, 0.8102], ["O", 0.9064, 0.0738, 0.5275], ["O", 0.475, 0.529, 0.4564], ["Ti", 0.1222, 0.5876, 0.6175], ["O", 0.713, 0.8273, 0.457], ["O", 0.6535, 0.4336, 0.2994], ["O", 0.9948, 0.9089, 0.4391], ["O", 0.0939, 0.0985, 0.8366], ["O", 0.6706, 0.7292, 0.6518], ["Y", 0.5465, 0.8174, 0.613], ["Ti", 0.2684, 0.8397, 0.7079], ["Y", 0.9946, 0.2428, 0.8401], ["O", 0.4905, 0.0912, 0.8657], ["Y", 0.4379, 0.3011, 0.3351], ["O", 0.7748, 0.5937, 0.4401], ["Ti", 0.3409, 0.9192, 0.8511], ["Y", 0.8766, 0.5522, 0.5289], ["O", 0.3001, 0.1948, 0.2481], ["O", 0.302, 0.2727, 0.7209], ["Y", 0.3618, 0.0116, 0.2426], ["O", 0.8207, 0.608, 0.6297], ["O", 0.2783, 0.9216, 0.7776], ["O", 0.0821, 0.2477, 0.2995], ["O", 0.6402, 0.4523, 0.5369], ["Y", 0.3152, 0.4933, 0.5273], ["Y", 0.0458, 0.0432, 0.2504], ["O", 0.7459, 0.027, 0.6503], ["O", 0.6758, 0.0074, 0.3217], ["O", 0.0806, 0.9905, 0.5408], ["O", 0.467, 0.0969, 0.4626], ["O", 0.4285, 0.7885, 0.3841], ["O", 0.098, 0.7011, 0.5541], ["Y", 0.5256, 0.4218, 0.7558], ["O", 0.7636, 0.2452, 0.538], ["O", 0.8449, 0.2739, 0.6984], ["O", 0.0136, 0.4397, 0.8939], ["O", 0.9795, 0.1709, 0.3956], ["Ti", 0.6084, 0.0993, 0.5041], ["Ti", 0.6299, 0.2049, 0.8096], ["O", 0.8507, 0.2884, 0.3382], ["Y", 0.8999, 0.2481, 0.6126], ["Ti", 0.6009, 0.4683, 0.4625], ["O", 0.5858, 0.3441, 0.4076], ["O", 0.9626, 0.5719, 0.7829], ["O", 0.3224, 0.8056, 0.266], ["Y", 0.1104, 0.0679, 0.741], ["O", 0.6179, 0.0491, 0.766], ["O", 0.4358, 0.8666, 0.6824], ["O", 0.3105, 0.9758, 0.5577], ["Ti", 0.1001, 0.166, 0.5609], ["Y", 0.3423, 0.1998, 0.6348], ["O", 0.465, 0.5871, 0.7472], ["O", 0.8586, 0.0936, 0.2382], ["O", 0.5114, 0.6087, 0.5731], ["Y", 0.9311, 0.2649, 0.4689], ["Y", 0.2346, 0.0341, 0.4709], ["O", 0.3297, 0.4331, 0.3329], ["Ti", 0.7697, 0.765, 0.7171], ["Y", 0.2449, 0.4553, 0.7271], ["Ti", 0.6376, 0.562, 0.6071], ["O", 0.9357, 0.6648, 0.337], ["Y", 0.1491, 0.6142, 0.8333], ["Ti", 0.8892, 0.9011, 0.4997], ["O", 0.104, 0.1483, 0.6354], ["O", 0.292, 0.2599, 0.5462], ["O", 0.3898, 0.7836, 0.8462], ["Ti", 0.6703, 0.9839, 0.2447], ["Y", 0.8395, 0.4773, 0.7022], ["O", 0.099, 0.7012, 0.669], ["O", 0.5558, 0.3422, 0.8387], ["O", 0.7958, 0.2496, 0.8374], ["O", 0.5742, 0.0573, 0.2168], ["H", 0.5624, 0.7363, 0.2033], ["H", 0.3246, 0.2691, 0.2208], ["H", 0.1145, 0.3352, 0.2796], ["H", 0.6852, 0.4867, 0.2648], ["H", 0.1253, 0.0584, 0.8653], ["H", 0.4988, 0.297, 0.8714], ["H", 0.899, 0.6002, 0.7984], ["H", 0.9156, 0.4078, 0.8856]]}, "definitions": "The barrier for holes is the channel's valence edge less the insulator's, and that for electrons is the insulator's conduction edge less the channel's. By our own rule, the glass's valence edge passes over one filled level for every 20 anions, which in oxides usually puts it 0.2 to 0.7 eV under the highest, and with nitrogen can put it further. Its conduction edge passes over up to as many empty levels that are spread over fewer than ten atoms.", "run_times": ["r²SCAN and HSE06 on the channel in our DFT code, 2 runs (3 to 12 atoms): 8 to 30 s each on 16 vCPUs (AMD EPYC, Intel Xeon).", "melt, quench and vibrations of the glass with PET-MAD, 6 runs (100 atoms): 2,021 to 2,573 s each on 4 vCPUs (AMD EPYC).", "r²SCAN relaxation of the glass in our DFT code, 6 runs (100 atoms): 117 to 569 s each on 16 vCPUs (AMD EPYC, Intel Xeon).", "levels of the glass in our DFT code, once with HSE06 and twice with dielectric-dependent PBE0, 6 runs (100 atoms): 233 to 410 s each on 16 vCPUs (AMD EPYC, Intel Xeon).", "melt and quench of the film with PET-MAD, 16 runs (120 atoms): 960 to 2,424 s each on 4 vCPUs (AMD EPYC, Intel Xeon).", "relaxation of the sheet on the film with PET-MAD and D3, 16 runs (156 atoms): 257 to 1,316 s each on 4 vCPUs (AMD EPYC, Intel Xeon).", "r²SCAN+rVV10 relaxation of the stack in our DFT code, 15 runs (156 atoms): 80 to 132 s each on 16 vCPUs (AMD EPYC, Intel Xeon).", "r²SCAN+rVV10 relaxation of the stack in our DFT code, with no result as it stopped with an error, 2 runs: 105 to 126 s each on 16 vCPUs (AMD EPYC)."]}